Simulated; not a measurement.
{"formula": "C7H5BF2O3", "space_group": "P2_1/c", "property": "spin–orbit splittings at the band edges", "method": {"name": "r²SCAN with spin–orbit coupling", "program": "dft", "known_error": "In our tests on 11 semiconductors with no atom heavier than tellurium, r²SCAN's split-off energies were typically 5% under the measured ones (in Carrier and Wei, arXiv:cond-mat/0403409), while its gaps are usually too narrow, and its spin splittings have had only one test against measurement (Sakano et al., arXiv:1205.3005)."}, "notes": ["The bands, and so the gap, were made self-consistent with spin–orbit coupling, with no atom moved.", "The crystal has an inversion, which with time reversal keeps every level twofold, so no band's spins are split.", "Coordinates of k are in the reciprocal axes of the conventional cell.", "The remaining notes are on the crystal's structure and ground state.", "In a crystal of molecules, the gap in r²SCAN+rVV10 was typically 35 to 45% narrower than by G₀W₀ in our tests."], "structure": {"cell": {"a": 7.541, "b": 9.761, "c": 9.545, "beta": 92.34}, "sites": [["C", "4e", 0.1482, 0.1432, 0.3707], ["C", "4e", 0.1513, 0.002, 0.3739], ["C", "4e", 0.2364, 0.2197, 0.4768], ["C", "4e", 0.2368, 0.1308, 0.9737], ["C", "4e", 0.2406, 0.5705, 0.9831], ["C", "4e", 0.3272, 0.1487, 0.5842], ["C", "4e", 0.3287, 0.0067, 0.5862], ["H", "4e", 0.0768, 0.1982, 0.2874], ["H", "4e", 0.0816, 0.5554, 0.7916], ["H", "4e", 0.1869, 0.6044, 0.3699], ["H", "4e", 0.2687, 0.7346, 0.6905], ["H", "4e", 0.3062, 0.0765, 0.0611], ["B", "4e", 0.2352, 0.7322, 0.9851], ["O", "4e", 0.1631, 0.066, 0.8781], ["O", "4e", 0.1944, 0.7053, 0.36], ["O", "4e", 0.266, 0.6884, 0.5998], ["F", "4e", 0.4184, 0.216, 0.6854], ["F", "4e", 0.4242, 0.5539, 0.1903]], "relaxed_in": "r²SCAN+rVV10", "starting_structure": "a measured one from the Crystallography Open Database"}, "values": {"r²SCAN_gap_without_the_coupling_eV": 2.59, "r²SCAN_gap_with_the_coupling_eV": 2.59, "valence_top_at": "zone-boundary point k = (0.5, 0, 0)", "conduction_bottom_at": "near k = (0.04, 0, 0.46)", "valence_spin_splitting_meV": 0, "valence_spin_splitting_coefficient_α_eV_Å": 0, "conduction_spin_splitting_meV": 0, "conduction_spin_splitting_coefficient_α_eV_Å": 0}, "ground_state": {"method": "r²SCAN+rVV10", "program": "dft", "energy_above_hull_meV_per_atom": 339, "magnetic_order": "none"}, "notes_on_the_results": {"notes": ["Without the coupling, neither edge is a threefold level that lies clear of the other bands, so no split-off energy is given.", "The remaining notes are on the crystal's structure and ground state.", "Its volume ends 8% smaller than in the measured structure from which it began. The calculation leaves out thermal and zero-point expansion."]}, "run_times": {"this_property": ["r²SCAN single point, 2 runs (72 atoms): 15 s (60 k-points) and 20 s (16 k-points) on 16 vCPUs.", "r²SCAN single point with band energies, 3 runs (72 atoms, 16 k-points): from 21 s (bands at 10 k-points) to 51 s (bands at 60 k-points) on 16 vCPUs (Intel Xeon), summing to 95 s.", "r²SCAN+SOC single point with band energies (72 atoms, 16 k-points, with a search for the band edges over many further k-points): 31 s on 16 vCPUs (Intel Xeon).", "Together these used 43 vCPU-minutes."]}}